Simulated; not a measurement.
{"material": "amorphous Mo₇₂Ni₁₆Nb₁₂", "nominal_atomic_percent": {"Mo": 72.0, "Nb": 12.0, "Ni": 16.0}, "how_its_cells_were_made": "The learned potential PET-MAD-S 1.6 cooled 6 melts of about 100 atoms (starting temperature 2100 to 2300 K) at 16 to 53 K/ps, with its pressure corrected to DFT's, to 45% of their starting temperature, and then to 300 K in a few ps. VASP, in r²SCAN at one k-point, without spin, then relaxed each glass's atoms and volume at 0 K. So fast a quench leaves more disorder than a real glass has, and the composition may really crystallise or unmix.", "cell": "Number 2 of 5. One cell's values scatter about the glass's.", "atoms_in_the_cell": {"Mo": 72, "Nb": 12, "Ni": 16}, "structure": {"method": "A learned potential's quench, relaxed in r²SCAN by VASP.", "cubic_cell_side_angstrom": 11.564, "positions_angstrom": {"Mo": [[3.12, 7.87, 2.18], [8.73, 5.98, 9.39], [9.5, 8.17, 7.27], [3.29, 11.11, 9.22], [6.94, 7.6, 7.6], [5.06, 5.03, 4.65], [1.2, 9.7, 2.51], [2.09, 1.8, 5.58], [0.94, 11.1, 4.82], [7.9, 9.21, 5.23], [10.62, 3.77, 9.01], [6.24, 6.98, 10.07], [9.14, 1.12, 1.43], [5.65, 7.28, 1.08], [9.89, 1.45, 10.64], [5.59, 0.17, 7.78], [2.73, 5.93, 4.3], [8.58, 2.74, 6.71], [7.15, 0.62, 5.7], [5.14, 7.91, 3.83], [1.27, 9.53, 9.72], [11.25, 1.48, 3.58], [4.95, 4.22, 9.36], [7.18, 6.72, 5.17], [6.39, 5.07, 7.36], [0.25, 0.82, 0.98], [1.02, 2.23, 8.49], [8.33, 7.05, 0.12], [3.16, 8.97, 7.86], [3.57, 3.32, 3.57], [10.61, 8.06, 10.16], [0.98, 3.89, 4.09], [1.93, 4.94, 1.54], [2.09, 6.52, 7.15], [9.47, 5.88, 1.98], [7.02, 2.21, 0.42], [0.79, 3.0, 11.29], [2.93, 1.5, 10.81], [7.77, 8.62, 2.44], [0.33, 8.93, 7.17], [3.88, 8.73, 10.75], [4.96, 9.7, 1.53], [1.3, 7.88, 0.44], [8.33, 3.42, 2.37], [2.49, 10.71, 0.51], [11.33, 6.21, 8.45], [11.15, 2.13, 6.1], [7.74, 10.25, 7.65], [5.4, 1.87, 9.98], [9.06, 10.02, 0.28], [3.67, 4.17, 6.73], [0.75, 4.35, 6.67], [0.95, 11.38, 7.56], [6.48, 4.79, 0.23], [3.63, 6.15, 11.29], [9.43, 0.97, 8.14], [9.94, 4.36, 4.34], [4.7, 1.33, 5.15], [11.29, 5.81, 11.38], [4.2, 6.61, 8.69], [11.12, 3.62, 1.89], [3.46, 10.71, 3.69], [7.04, 5.72, 2.74], [3.49, 1.9, 7.92], [10.25, 10.43, 9.19], [8.5, 10.94, 3.42], [9.32, 3.9, 11.48], [4.57, 7.12, 6.23], [10.42, 8.3, 1.61], [5.99, 10.69, 3.71], [11.51, 6.49, 5.59], [5.26, 9.67, 6.16]], "Nb": [[2.13, 4.5, 9.48], [3.92, 3.55, 0.48], [9.99, 11.12, 6.04], [7.51, 11.42, 10.19], [4.71, 0.96, 1.71], [2.12, 1.62, 2.45], [7.71, 3.15, 9.26], [9.14, 5.32, 6.78], [0.52, 6.66, 2.91], [10.77, 8.92, 4.49], [2.29, 8.63, 5.07], [7.01, 3.51, 4.89]], "Ni": [[11.51, 10.11, 0.14], [5.62, 9.41, 9.0], [8.99, 1.78, 4.36], [6.89, 1.42, 3.1], [4.38, 5.51, 2.24], [5.91, 2.62, 7.25], [8.21, 8.75, 9.61], [10.64, 10.76, 2.49], [5.75, 3.46, 2.4], [5.08, 11.13, 11.02], [6.97, 11.2, 1.29], [1.82, 7.15, 9.62], [3.22, 11.16, 6.38], [0.71, 0.37, 10.13], [6.66, 9.22, 11.36], [9.35, 6.96, 4.19]]}}, "density": {"method": "The volume that VASP's r²SCAN gave after the learned potential's quench.", "known_error": "Against 31 measured amorphous metals it was 3% high on average, and its root-mean-square error in a change was 9%.", "g_per_cm3": 9.62}, "resistivity": {"method": "Calculated by the Kubo–Greenwood formula, in r²SCAN without spin, by our plane-wave PAW DFT code, at 500 eV on a shifted 3×3×3 mesh. The formula's delta function is broadened to a half-width of 0.1 eV at 1/e of its height. The conductivity is averaged over the axes. The structure is VASP's relaxed one, with no thermal motion, so the temperature enters only by the Fermi function. Spin–orbit coupling, localisation beyond the cell, and a real sample's impurities, voids and surfaces are left out.", "known_error": "It narrowly missed our bar on 93 measured amorphous metals with under 40% of Mn, Fe and Co. It was about 10% low on average, and the root-mean-square error of the logarithm was 26% (32% among films), against 53% for one constant. By a split made afterwards, the 71 that are based on transition metals give 21% against 28%, with 83% of clearly different pairs in the right order, where our bar is 85%. All ten that measure over 300 µΩ cm came out at 0.4 to 0.7 of that. Only one of the 93 held nitrogen, and none was a boride or phosphide of an early transition metal.", "at_300_k_microohm_cm": 110.0, "at_other_broadenings_microohm_cm": {"0.05 eV": 108.0, "0.2 eV": 108.0, "0.4 eV": 106.0}, "notes_on_the_results": {"cautions": ["Among the checked alloys that were calculated at 100 to 200 µΩ cm, one constant did as well as this method (22%), so a small difference from another such alloy may not be real."]}}, "density_of_states": {"method": "Our sums over the same levels, in r²SCAN without spin, by our plane-wave PAW DFT code, each broadened by exp(−x²/s²) with s = 0.15 eV, and counting both spins.", "known_error": "It wasn't checked against measurements. A measured Sommerfeld coefficient is larger than the bare one, by the electrons' coupling to vibrations and spins.", "at_the_fermi_level_per_ev_and_atom": 0.86}, "run_times": ["r²SCAN ground state and Kubo–Greenwood sums in our DFT code (100 atoms): 400 s on 16 vCPUs (AMD EPYC)."]}